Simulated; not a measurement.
{"formula": "Sn2IF3", "space_group": "Cmcm", "property": "large polarons", "method": {"name": "r²SCAN, by Fröhlich's model and Feynman's solution of it, from the band masses, the Born charges and the vibrations at Γ", "program": "dft", "known_error": "In our tests on six simple semiconductors and halides, the electrons' coupling lay within 20% of the value that follows from measurements in five (listed by Devreese, arXiv:cond-mat/0004497) and was half of it in CuCl (whose measured phonon we took from memory), and holes, edges of d or f bands and compounds of Pb, Bi or Po weren't tested."}, "notes": ["The values leave out spin–orbit coupling.", "The remaining notes are on the crystal's structure and ground state.", "The gap of a halide in r²SCAN is typically 25 to 35% too narrow, by our tests.", "With spin–orbit coupling a gap in r²SCAN is usually too narrow, so it needn't be nearer the real one than the gap without."], "caution": "Some of these results are doubtful; see the notes after them.", "values": {"electron_frohlich_coupling": null, "electron_polaron_binding_meV": null, "electron_polaron_mass_m_e": null, "hole_frohlich_coupling": null, "hole_polaron_binding_meV": null, "hole_polaron_mass_m_e": null, "mean_longitudinal_polar_phonon_meV": null}, "structure": {"cell": {"a": 4.311, "b": 14.168, "c": 9.055}, "sites": [["Sn", "8f", 0, 0.1416, 0.0382], ["I", "4c", 0, 0.4987, 0.25], ["F", "4c", 0, 0.2077, 0.25], ["F", "8f", 0, 0.2902, 0.5399]], "relaxed_in": "r²SCAN", "starting_structure": "a calculated one from the Materials Project"}, "ground_state": {"method": "r²SCAN", "program": "dft", "energy_above_hull_meV_per_atom": 0, "magnetic_order": "none"}, "notes_on_the_results": {"notes": ["A vibration at Γ is imaginary, at 40i cm⁻¹, so the crystal would distort. That vibration's kinetic energy is 43% Sn, 39% I and 18% F. The model can't be solved with that vibration. ε∞, which doesn't depend on the vibrations, is 4.57."]}, "run_times": {"this_property": ["r²SCAN DFPT Γ-point phonons, permittivity and Born charges with their ground state (12 atoms, 81 k-points, further k-points of its own for the field's response): 49 s on 16 vCPUs (AMD EPYC).", "r²SCAN single point with band energies, 5 runs (12 atoms, 48 k-points): from 9 s (bands at 6 k-points) to 21 s (bands at 56 k-points) on 4 vCPUs (AMD EPYC), summing to 79 s.", "Together these used 18 vCPU-minutes."]}}